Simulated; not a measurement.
{"stack": "amorphous HfO₂ on amorphous Al₂O₃", "model": "The clean cell has 250 atoms and is 11.0 × 11.0 Å in the plane. It repeats 12 Å of amorphous HfO₂ and 11 Å of amorphous Al₂O₃, with no vacuum. The periodic stack has 12 Å of amorphous HfO₂ and 11 Å of amorphous Al₂O₃, with two abrupt interfaces and no hydrogen. Both glasses were melted and quenched together, with walls to keep their cations from mixing, on the learned potential NEP89, and then annealed on the learned potential PET-MAD, while a restraint kept the layers from polarising along the normal. This one was chosen from 8 that r²SCAN relaxed, by their energies, gaps, built-in fields and odd coordinations. r²SCAN aged it by keeping whichever of 210 local disturbances lowered it, and relaxed its atoms and its period at a fixed area. It is one model of many possible local structures.", "method": "Plane-wave PAW DFT, with waves that fade out about a cutoff of 510 eV and end at 561, the one k-point (¼, ¼, ¼) and 0.01 eV of Gaussian smearing. The meta-GGA r²SCAN and the screened hybrid HSE06 each relaxed all the atoms, at a fixed lattice. A layer's band edges are calculated apart, in the same functional on a k-mesh, and lined up by the potential at its inner atoms. They are the bulk material's, and lack a thin layer's confinement, though a monolayer's are those of the lone sheet. A crystal's have r²SCAN's shift from spin–orbit coupling, which nothing else has, and a glass's lie in the tails of its bands. The edges of amorphous HfO₂ are the mean highest filled and lowest empty levels of 6 bulk cells of about 110 atoms. They lie in its bands' tails, lack spin–orbit coupling, and in HSE06 scatter by 0.10 and 0.05 eV. Learned potentials quenched those cells, which were picked from more for a low energy and a wide gap, and DFT relaxed them. The edges of amorphous Al₂O₃ are the mean highest filled and lowest empty levels of 6 bulk cells of about 110 atoms. They lie in its bands' tails, lack spin–orbit coupling, and in HSE06 scatter by 0.16 and 0.10 eV. Learned potentials quenched those cells, which were picked from more for a low energy and a wide gap, and DFT relaxed them.", "known_errors": "Against 36 measured valence offsets at insulators, HSE06 was 0.73 eV off on average (36% of their size), mostly too low. That missed our marks, but beat predicting no change between like cases. Against 21 measured barriers for electrons, counted from either edge of the channel, HSE06 was 0.62 eV off on average (19% of their size). That missed our marks, but beat predicting no change between like cases. Laboratories differ by over 1 eV on several of these pairs, and many samples have an interlayer that these stacks lack. This stack's HSE06 barrier for electrons from amorphous HfO₂ into amorphous Al₂O₃, as a mean over its interfaces, is 0.35 eV (126%) under the difference of their measured barriers on Si, and has the opposite sign, so which side's band edge is the higher is probably wrong here. So small an interface with a glass has a dipole of its own: over the unstrained models of SiO₂ on Si(001), HSE06's barrier for holes runs from 3.4 to 4.1 eV, a range of 18%.", "band_offsets": [{"at": "interface 1, amorphous HfO₂ under amorphous Al₂O₃", "from": "amorphous HfO₂", "into": "amorphous Al₂O₃", "barrier for holes, eV": {"HSE06": 0.15, "HISS": 0.23, "TASK": 0.1, "r²SCAN": 0.1}, "barrier for electrons, eV": {"HSE06": -0.27, "HISS": -0.08, "TASK": 0.7, "r²SCAN": -0.17}}, {"at": "interface 2, amorphous HfO₂ over amorphous Al₂O₃", "from": "amorphous HfO₂", "into": "amorphous Al₂O₃", "barrier for holes, eV": {"HSE06": -0.24, "HISS": -0.17, "TASK": -0.32, "r²SCAN": -0.34}, "barrier for electrons, eV": {"HSE06": 0.13, "HISS": 0.32, "TASK": 1.12, "r²SCAN": 0.27}}], "layers": [{"material": "amorphous HfO₂", "heights_angstrom": [0.0, 11.9], "bulk_gap_eV": {"HSE06": 5.55, "HISS": 6.36, "TASK": 5.32, "r²SCAN": 4.44}, "HSE06's slope of an electron's energy along z, eV/nm, by a fit that is drawn towards zero where the sites scatter": -0.04}, {"material": "amorphous Al₂O₃", "heights_angstrom": [11.9, 23.3], "bulk_gap_eV": {"HSE06": 5.44, "HISS": 6.51, "TASK": 6.12, "r²SCAN": 4.37}, "HSE06's slope of an electron's energy along z, eV/nm, by a fit that is drawn towards zero where the sites scatter": 0.39}], "this_cell's_own_gap_at_its_k_point_eV": {"HSE06": 5.67, "HISS": 6.5, "TASK": 5.41, "r²SCAN": 4.48}, "structure_in_HSE06": {"lattice_angstrom": [[11.0, 0.0, 0.0], [0.0, 11.0, 0.0], [0.0, 0.0, 23.348]], "symbols": ["Hf", "Hf", "Hf", "Hf", "Hf", "Hf", "Hf", "Hf", "Hf", "Hf", "Hf", "Hf", "Hf", "Hf", "Hf", "Hf", "Hf", "Hf", "Hf", "Hf", "Hf", "Hf", "Hf", "Hf", "Hf", "Hf", "Hf", "Hf", "Hf", "Hf", "Hf", "Hf", "Hf", "Hf", "Hf", "Hf", "Hf", "Hf", "Hf", "Hf", "O", "O", "O", "O", "O", "O", "O", "O", "O", "O", "O", "O", "O", "O", "O", "O", "O", "O", "O", "O", "O", "O", "O", "O", "O", "O", "O", "O", "O", "O", "O", "O", "O", "O", "O", "O", "O", "O", "O", "O", "O", "O", "O", "O", "O", "O", "O", "O", "O", "O", "O", "O", "O", "O", "O", "O", "O", "O", "O", "O", "O", "O", "O", "O", "O", "O", "O", "O", "O", "O", "O", "O", "O", "O", "O", "O", "O", "O", "O", "O", "Al", "Al", "Al", "Al", "Al", "Al", "Al", "Al", "Al", "Al", "Al", "Al", "Al", "Al", "Al", "Al", "Al", "Al", "Al", "Al", "Al", "Al", "Al", "Al", "Al", "Al", "Al", "Al", "Al", "Al", "Al", "Al", "Al", "Al", "Al", "Al", "Al", "Al", "Al", "Al", "Al", "Al", "Al", "Al", "Al", "Al", "Al", "Al", "Al", "Al", "Al", "Al", "O", "O", "O", "O", "O", "O", "O", "O", "O", "O", "O", "O", "O", "O", "O", "O", "O", "O", "O", "O", "O", "O", "O", "O", "O", "O", "O", "O", "O", "O", "O", "O", "O", "O", "O", "O", "O", "O", "O", "O", "O", "O", "O", "O", "O", "O", "O", "O", "O", "O", "O", "O", "O", "O", "O", "O", "O", "O", "O", "O", "O", "O", "O", "O", "O", "O", "O", "O", "O", "O", "O", "O", "O", "O", "O", "O", "O", "O"], "positions_angstrom": [[5.3, 2.63, 3.67], [4.54, 7.13, 10.87], [10.65, 8.37, 3.15], [5.65, 1.23, 7.19], [7.47, 7.93, 4.73], [5.72, 5.55, 5.64], [7.4, 10.89, 3.36], [4.89, 4.03, 8.63], [7.93, 9.83, 7.59], [2.35, 0.73, 2.75], [5.35, 5.81, 1.86], [4.28, 9.92, 9.42], [9.59, 4.06, 10.53], [8.43, 5.11, 7.49], [2.2, 5.23, 10.29], [10.77, 0.11, 5.49], [1.52, 8.88, 11.35], [8.07, 8.95, 1.08], [9.43, 1.8, 8.09], [8.43, 5.27, 3.32], [8.39, 2.51, 5.05], [5.59, 1.89, 10.88], [0.65, 9.94, 8.37], [7.25, 9.6, 11.07], [0.05, 6.56, 0.24], [4.65, 9.28, 6.02], [2.22, 1.65, 9.61], [2.62, 5.15, 4.62], [9.43, 7.33, 9.87], [8.17, 1.84, 0.8], [0.64, 4.13, 7.02], [4.7, 2.29, 0.43], [2.63, 1.62, 6.1], [4.52, 10.0, 0.97], [0.08, 3.78, 2.15], [10.53, 7.18, 6.09], [2.89, 7.99, 3.06], [1.2, 9.52, 0.34], [10.19, 0.85, 11.3], [2.55, 6.96, 7.65], [6.0, 2.35, 8.93], [4.4, 1.14, 2.0], [7.09, 3.96, 4.33], [0.79, 3.81, 10.57], [5.32, 6.59, 19.17], [10.06, 8.23, 1.15], [0.92, 8.21, 7.32], [5.79, 8.45, 10.02], [3.76, 5.46, 0.52], [2.24, 7.3, 9.92], [10.06, 5.09, 6.14], [8.57, 8.61, 6.22], [3.88, 0.78, 8.67], [5.89, 10.11, 7.68], [7.61, 5.13, 19.07], [5.77, 7.58, 5.87], [4.52, 4.23, 4.61], [1.91, 3.51, 5.58], [1.41, 0.02, 6.83], [10.26, 4.22, 20.54], [7.46, 4.99, 1.58], [9.68, 3.07, 0.51], [5.84, 4.88, 16.88], [5.85, 10.94, 10.43], [7.83, 3.04, 20.85], [10.51, 6.05, 11.02], [1.17, 3.54, 18.95], [5.67, 9.39, 21.53], [10.35, 9.69, 17.63], [1.27, 0.86, 4.45], [7.26, 6.99, 20.99], [9.9, 10.62, 7.41], [9.97, 7.07, 16.2], [10.17, 2.7, 12.11], [9.42, 6.97, 4.18], [2.48, 1.55, 17.75], [4.35, 2.81, 7.0], [5.22, 2.8, 15.39], [3.89, 6.27, 3.32], [0.67, 8.99, 19.67], [2.13, 10.46, 13.22], [5.62, 3.98, 10.79], [8.88, 2.18, 10.0], [8.97, 0.57, 4.48], [10.99, 8.68, 9.92], [1.75, 7.62, 1.16], [3.41, 9.93, 2.62], [8.24, 4.43, 12.05], [1.33, 6.05, 6.05], [3.82, 5.87, 6.46], [0.76, 4.53, 0.15], [6.6, 6.46, 3.49], [2.13, 10.33, 9.74], [8.25, 0.27, 11.77], [10.82, 3.8, 15.35], [5.17, 9.5, 15.29], [3.49, 1.82, 4.13], [9.13, 2.05, 19.13], [10.29, 2.08, 6.18], [3.53, 8.2, 14.0], [1.95, 6.36, 22.43], [7.05, 1.76, 2.6], [3.19, 3.5, 9.68], [3.7, 8.69, 7.83], [5.06, 3.75, 1.96], [8.39, 9.23, 9.38], [0.86, 1.19, 14.89], [2.84, 2.82, 23.23], [8.6, 10.99, 1.47], [1.28, 1.46, 11.58], [3.24, 8.54, 4.93], [0.86, 0.63, 19.56], [7.14, 7.27, 0.6], [6.46, 1.56, 5.15], [5.3, 0.73, 17.33], [4.37, 5.87, 14.48], [3.71, 1.49, 11.25], [8.38, 5.48, 9.54], [4.31, 7.34, 16.68], [0.06, 8.08, 22.16], [7.78, 5.73, 23.33], [7.25, 8.73, 21.2], [2.74, 6.61, 13.63], [8.36, 4.53, 13.97], [8.01, 6.97, 19.26], [6.87, 10.26, 18.69], [0.34, 10.67, 13.87], [7.63, 4.66, 17.33], [5.73, 6.1, 20.97], [9.32, 10.4, 16.35], [6.52, 4.74, 12.06], [8.12, 1.32, 13.33], [8.2, 7.29, 15.88], [7.48, 7.32, 12.98], [3.98, 8.9, 21.14], [0.01, 7.55, 20.45], [0.15, 5.05, 19.03], [2.53, 3.39, 17.78], [2.69, 0.51, 19.25], [5.38, 4.61, 15.12], [6.39, 3.5, 21.63], [8.26, 1.28, 20.52], [5.28, 0.32, 21.25], [1.36, 1.58, 23.29], [2.51, 4.58, 22.89], [4.34, 10.31, 17.0], [3.98, 3.22, 20.38], [2.74, 1.21, 12.73], [2.26, 6.25, 16.81], [2.69, 6.32, 20.78], [1.0, 2.31, 20.2], [4.88, 7.53, 15.02], [5.62, 7.63, 17.81], [8.5, 1.65, 17.56], [10.21, 2.11, 14.91], [0.87, 3.18, 12.23], [0.04, 8.45, 16.5], [10.74, 6.27, 12.77], [1.51, 4.08, 14.68], [4.89, 4.99, 18.44], [3.31, 7.17, 0.02], [6.83, 9.7, 14.67], [10.23, 5.17, 16.44], [2.11, 8.66, 18.68], [5.5, 2.41, 17.16], [10.69, 10.38, 19.23], [10.38, 3.88, 22.35], [5.62, 1.54, 14.2], [2.18, 1.34, 16.04], [9.54, 10.64, 22.13], [8.82, 3.84, 19.58], [3.57, 10.02, 14.27], [4.33, 6.98, 21.71], [3.78, 10.65, 20.53], [10.76, 9.17, 4.98], [8.41, 5.19, 15.8], [8.48, 1.02, 22.3], [9.82, 0.73, 13.67], [1.52, 5.33, 8.4], [6.4, 5.11, 22.39], [9.63, 1.2, 16.31], [3.05, 7.93, 19.95], [4.4, 3.17, 18.41], [1.17, 7.22, 3.69], [2.96, 10.07, 18.2], [1.61, 7.92, 17.15], [6.63, 2.74, 23.29], [1.94, 5.83, 15.07], [3.13, 8.98, 22.78], [7.02, 0.46, 14.52], [6.75, 7.3, 14.74], [11.0, 0.81, 9.37], [6.32, 9.83, 1.79], [7.75, 6.04, 5.75], [7.36, 7.16, 17.48], [4.24, 0.65, 13.65], [10.99, 10.12, 12.1], [1.0, 1.96, 1.68], [10.18, 5.64, 2.01], [5.35, 4.45, 20.26], [1.11, 7.44, 12.83], [0.07, 10.96, 22.88], [5.07, 2.26, 21.42], [8.39, 9.32, 22.43], [2.39, 3.19, 15.99], [8.22, 9.17, 15.62], [8.44, 9.04, 3.16], [2.23, 2.91, 13.37], [7.65, 8.86, 19.5], [3.63, 8.95, 11.23], [5.52, 9.34, 18.02], [2.99, 4.54, 21.12], [6.28, 5.0, 7.52], [2.41, 0.19, 0.52], [1.6, 2.42, 7.84], [10.07, 3.8, 8.42], [1.12, 6.26, 19.96], [3.07, 10.81, 15.78], [0.86, 9.88, 2.34], [8.63, 2.8, 14.29], [3.21, 5.95, 12.01], [1.63, 4.42, 3.07], [3.18, 5.18, 17.89], [0.71, 5.5, 17.35], [0.49, 2.43, 21.91], [4.13, 5.89, 9.31], [9.45, 5.54, 22.72], [6.57, 4.59, 13.85], [9.54, 3.49, 3.53], [5.17, 0.4, 23.02], [8.01, 10.97, 17.6], [9.06, 6.32, 13.57], [9.45, 10.79, 20.38], [8.11, 3.17, 6.91], [2.76, 2.0, 20.28], [4.43, 7.83, 1.33], [9.59, 6.93, 7.86], [8.37, 7.86, 11.5], [6.7, 0.43, 20.09], [7.24, 2.85, 17.36], [9.58, 4.38, 17.94], [6.83, 9.08, 13.0], [10.81, 9.63, 15.21], [6.46, 2.07, 12.7], [0.63, 4.77, 13.12], [4.18, 0.26, 6.09], [6.14, 6.48, 12.02], [9.73, 6.87, 19.51], [6.37, 9.75, 4.72], [7.73, 0.82, 7.51]]}, "run_times": ["r²SCAN relaxation (250 atoms): 68 s on 16 vCPUs (AMD EPYC).", "r²SCAN single point with a search for lower states in the DFT code (250 atoms): 233 s on 16 vCPUs (AMD EPYC).", "HSE06 relaxation (250 atoms): 497 s on 16 vCPUs (AMD EPYC).", "HSE06 single point with a search for lower states in the DFT code (250 atoms): 50 s on one H200.", "HISS single point with a search for lower states in the DFT code (250 atoms): 88 s on one H200.", "TASK single point with a search for lower states in the DFT code (250 atoms): 205 s on 16 vCPUs (AMD EPYC)."]}